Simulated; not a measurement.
{"property": "core-level binding energies and their shifts (XPS)", "surface": "Ru(0001), with a quarter layer of O in hcp hollows (2×2)", "species": "WOCl4 (tetrachlorooxotungsten), adsorbed whole. Its W is bonded to 1 O of the surface; 1 of its Cl is bonded to 2 Ru of the surface; 1 of its Cl is bonded to 1 Ru of the surface; its O is bonded to 1 Ru of the surface.", "structure_from": "r²SCAN+rVV10 in our DFT code relaxed it, after a search with a learned potential. It's the lowest structure found in which the adsorbate stays whole, but the search also met a lower product of a reaction. In that functional it lies at -3.07 eV from the clean slab and the free adsorbate.", "series": ["Core levels after adsorption of compounds of W on Ru(0001), with a quarter layer of O in hcp hollows (2×2), changing the ligands", "Core levels after adsorption of WOCl4 on the metals, nitrides and oxides that meet in selective deposition, changing the surface", "Core levels after adsorption of WOCl4 on Ru(0001), changing how the surface is ended"], "slab": "The slab was cut from the bulk crystal, with 4 atomic layers. The lowest 2 are held at the bulk's places. Here its cell has 64 Ru, 5 O, W and 4 Cl in all, on 1.01 nm², which makes 0.99 of the added species per nm².", "definition": "A binding energy is the energy that takes one electron out of that atom's core shell, with the other electrons relaxed and the nuclei held, as in the main line of an X-ray photoelectron spectrum (XPS). It counts from the Fermi level. For a shift from a gas, the clean face's work function is added. A shift is this line less the other, so that a positive one is a higher binding energy. Its initial-state part is the change in the depth of the shell's Kohn–Sham level without a hole, and its final-state part is the rest, which is negative where the hole is better screened. Satellites, multiplets and vibrations are left out.", "method": "Plane-wave PAW DFT in VASP 6.6.1, in r²SCAN, RPBE and PBEsol, all on that one structure, with a cutoff of 450 eV, real-space projectors, Gaussian smearing of 0.15 eV, a shifted 3×3 mesh, and the Coulomb kernel cut off across the vacuum. The PAW files are Ru, O, W_sv_GW and Cl_GW. Each energy is the difference of two self-consistent total energies, with and without the hole (ΔSCF). The hole is spherical and has no spin, and the rest of the core is frozen. The runs have no spin. The electron goes to the Fermi level. Our own classical correction, for a charge and its mirror image with the calculated dipole, takes out the repulsion of the hole's periodic images. Charges are Bader's, from critic2, and count the hole's own. They're only a rough guide to a shift, since a hole makes its atom's basin swell, and the border between two atoms of one element moves easily. So a species' gain of Bader electrons overstates what the hole draws from the slab, most of all where its atom is bonded to the surface. A bond here is a distance within about 0.4 Å of the sum of two covalent radii.", "scale": "The calculation gives only differences, so each functional is made to match one measured line of each element, which no shift depends on: W 4f7/2 at 31.4 eV from the Fermi level in tungsten (as given by the X-Ray Data Booklet); Cl 2p3/2 at 207.39 eV in HCl gas (as given by Beach, 1985); O 1s at 539.9 eV in H2O gas (as given by Ozaki et al., 2016); Ru 3d5/2 at 280 eV from the Fermi level in ruthenium (as given by the X-Ray Data Booklet).", "known_errors": "Our lab check was on faces of metals, clean and with atoms or small molecules. r²SCAN missed 19 measured shifts of the substrate's own top atoms by 0.07 eV on average, or 20% of their mean size (RPBE by 0.06 eV and PBEsol by 0.06 eV), and by 0.1 at most, and had the right sign in 15 of the 15 of 0.2 eV or more. It missed 34 binding energies by 0.20 eV on average, or 0.05% (RPBE by 0.26 eV and PBEsol by 0.27 eV), and by 0.7 at most. In a change of those from one species or surface to another it missed by 0.29 eV, or 23% of the changes' mean size. That met our own marks. It had no case like this one, with such a species on this sort of substrate, so these values' errors may be larger. A transition metal's own line in a compound is less sure: r²SCAN missed 6 measured shifts of Ti, Cr, Fe and Co between gases by 0.45 eV on average, or 18% (HSE06 by 0.30 eV). The scale of W is set in a metallic crystal, and carries over to other materials less well. On such scales r²SCAN's binding energies of gases were off from measurements by -0.1 to +0.1 eV for Sn, -1.2 to -0.3 eV for Ti, -1.1 to -0.3 eV for Cr, +0.3 to +0.4 eV for Fe and +0.2 to +0.9 eV for Co (at most 0.3%), and no other element was tested. A distance between such a line and another element's has that error too, and shifts between like compounds should be surer. On the molecules by which we chose the PAW files, r²SCAN's shifts differed on average from those of all-electron PySCF, whose whole core relaxes, by 0.07 eV for W (1%; 4 molecules; 0.03 eV in the final-state part alone), 0.09 eV for Cl (3%; 7 molecules; 0.03 eV in the final-state part alone), 0.03 eV for O (2%; 8 molecules; 0.05 eV in the final-state part alone) and 0.34 eV for Ru (5%; 3 molecules; 0.07 eV in the final-state part alone). In tests on Al, Cu or Ru, a line moved by 0.02 eV on average and 0.07 at most with the holes twice as far apart, at the same coverage (6 holes, in PBEsol); by 0.01 eV on average and 0.02 at most with a finer k-mesh (6 holes, in PBEsol); by 0.04 eV on average and 0.14 at most with a cutoff of 600 eV and exact projectors (6 holes, in r²SCAN). At the top of a tall species the holes' distance moved one by 0.11 eV. No thicker slab of a metal was tested. No shift of a surface species from a free molecule was checked against measurements, and such a one also has the error of the face's vacuum level. The lines are for this coverage, and include the field of the species in the other cells. In three PBEsol tests outside metals, a quarter of the coverage moved a line by 0.14 to 0.37 eV, or 14 to 27% of the species' change to the vacuum level. A line also depends on its structure: bonds 0.02 Å shorter moved one molecule's Hf 4f by 0.22 eV.", "substrate": {"about": "Its own lines are of a hole in a supercell of 96 atoms of the bulk crystal, at the slab's calculated lattice. The scales' crystals have lattices of their own, so even a pure metal's line can differ a little from the one that sets its scale.", "binding_energy_eV": {"Ru 3d5/2": {"r²SCAN": 279.99, "RPBE": 280.0, "PBEsol": 279.99}}, "clean_face's_work_function_eV": {"r²SCAN": 5.21, "RPBE": 5.02, "PBEsol": 5.3}, "work_function_with_the_species_in_r²SCAN_eV": 5.86}, "lines": [{"line": "W 4f7/2", "atom": "W1", "which_is": "W in WOCl4, bonded to O and 4 Cl, and to O of the surface", "atoms_like_it_with_itself": 1, "bond_lengths_ang": {"O": [1.75], "Cl": [2.3, 2.3, 2.59, 2.62], "surface O": [2.02]}, "height_over_the_clean_face's_outermost_heavy_atom_ang": 1.5, "binding_energy_eV": {"r²SCAN": 33.33, "RPBE": 33.17, "PBEsol": 33.12}, "shifts": [{"from": "free WOCl4's W bonded to O and 4 Cl", "eV": {"r²SCAN": -4.35, "RPBE": -4.22, "PBEsol": -3.99}, "initial-state_part_in_r²SCAN_eV": -1.17, "final-state_part_in_r²SCAN_eV": -3.18}], "in_r²SCAN": {"bader_charge_without_and_with_the_hole_e": [2.33, 1.94], "species'_gain_of_bader_electrons_with_the_hole": 1.08, "correction_for_the_hole's_images_already_included_eV": 0.0}}, {"line": "Cl 2p3/2", "atom": "Cl2", "which_is": "Cl in WOCl4, bonded to W, and to 2 Ru of the surface", "atoms_like_it_with_itself": 1, "bond_lengths_ang": {"W": [2.59], "surface Ru": [2.45, 2.47]}, "height_over_the_clean_face's_outermost_heavy_atom_ang": 1.0, "binding_energy_eV": {"r²SCAN": 198.91, "RPBE": 198.99, "PBEsol": 199.05}, "shifts": [{"from": "free WOCl4's Cl bonded to W", "eV": {"r²SCAN": -1.89, "RPBE": -1.89, "PBEsol": -1.66}, "initial-state_part_in_r²SCAN_eV": 0.78, "final-state_part_in_r²SCAN_eV": -2.67}], "in_r²SCAN": {"bader_charge_without_and_with_the_hole_e": [-0.44, -0.01], "species'_gain_of_bader_electrons_with_the_hole": 0.67, "correction_for_the_hole's_images_already_included_eV": -0.01}}, {"line": "O 1s", "atom": "O3", "which_is": "O in WOCl4, bonded to W, and to Ru of the surface", "atoms_like_it_with_itself": 1, "bond_lengths_ang": {"W": [1.75], "surface Ru": [2.2]}, "height_over_the_clean_face's_outermost_heavy_atom_ang": 1.0, "binding_energy_eV": {"r²SCAN": 530.46, "RPBE": 530.47, "PBEsol": 530.64}, "shifts": [{"from": "free WOCl4's O bonded to W", "eV": {"r²SCAN": -3.18, "RPBE": -3.17, "PBEsol": -2.93}, "initial-state_part_in_r²SCAN_eV": -0.59, "final-state_part_in_r²SCAN_eV": -2.59}], "in_r²SCAN": {"bader_charge_without_and_with_the_hole_e": [-0.89, -0.64], "species'_gain_of_bader_electrons_with_the_hole": 0.8, "correction_for_the_hole's_images_already_included_eV": 0.0}}, {"line": "Cl 2p3/2", "atom": "Cl4", "which_is": "Cl in WOCl4, bonded to W, and to Ru of the surface", "atoms_like_it_with_itself": 1, "bond_lengths_ang": {"W": [2.62], "surface Ru": [2.48]}, "height_over_the_clean_face's_outermost_heavy_atom_ang": 1.3, "binding_energy_eV": {"r²SCAN": 198.08, "RPBE": 198.16, "PBEsol": 198.21}, "shifts": [{"from": "free WOCl4's Cl bonded to W", "eV": {"r²SCAN": -2.71, "RPBE": -2.71, "PBEsol": -2.5}, "initial-state_part_in_r²SCAN_eV": -0.34, "final-state_part_in_r²SCAN_eV": -2.37}], "in_r²SCAN": {"bader_charge_without_and_with_the_hole_e": [-0.54, 0.0], "species'_gain_of_bader_electrons_with_the_hole": 0.61, "correction_for_the_hole's_images_already_included_eV": -0.01}}, {"line": "Cl 2p3/2", "atom": "Cl5", "which_is": "Cl in WOCl4, bonded to W", "atoms_like_it_with_itself": 2, "bond_lengths_ang": {"W": [2.3]}, "height_over_the_clean_face's_outermost_heavy_atom_ang": 2.6, "binding_energy_eV": {"r²SCAN": 197.93, "RPBE": 198.04, "PBEsol": 198.04}, "shifts": [{"from": "free WOCl4's Cl bonded to W", "eV": {"r²SCAN": -2.87, "RPBE": -2.83, "PBEsol": -2.68}, "initial-state_part_in_r²SCAN_eV": -0.89, "final-state_part_in_r²SCAN_eV": -1.98}], "in_r²SCAN": {"bader_charge_without_and_with_the_hole_e": [-0.48, 0.07], "species'_gain_of_bader_electrons_with_the_hole": 0.7, "correction_for_the_hole's_images_already_included_eV": -0.06}}, {"line": "Ru 3d5/2", "atom": "Ru6", "which_is": "surface Ru bonded to O and 9 Ru, and to Cl of the species", "atoms_like_it_with_itself": 2, "bond_lengths_ang": {"O": [2.02], "Ru": "2.58 to 2.85", "species Cl": [2.47]}, "height_over_the_clean_face's_outermost_heavy_atom_ang": -1.1, "binding_energy_eV": {"r²SCAN": 280.14, "RPBE": 280.13, "PBEsol": 280.14}, "shifts": [{"from": "the substrate's own line", "eV": {"r²SCAN": 0.14, "RPBE": 0.13, "PBEsol": 0.14}, "initial-state_part_in_r²SCAN_eV": 0.19, "final-state_part_in_r²SCAN_eV": -0.05}], "in_r²SCAN": {"bader_charge_without_and_with_the_hole_e": [0.34, 0.01], "correction_for_the_hole's_images_already_included_eV": 0.0}}, {"line": "O 1s", "atom": "O7", "which_is": "surface O bonded to 3 Ru, and to W of the species", "atoms_like_it_with_itself": 1, "bond_lengths_ang": {"Ru": [2.03, 2.05, 2.07], "species W": [2.02]}, "height_over_the_clean_face's_outermost_heavy_atom_ang": 0.0, "binding_energy_eV": {"r²SCAN": 531.04, "RPBE": 531.13, "PBEsol": 531.37}, "in_r²SCAN": {"bader_charge_without_and_with_the_hole_e": [-1.0, -0.71], "correction_for_the_hole's_images_already_included_eV": 0.0}}, {"line": "Ru 3d5/2", "atom": "Ru8", "which_is": "surface Ru bonded to 9 Ru, and to Cl of the species", "atoms_like_it_with_itself": 1, "bond_lengths_ang": {"Ru": "2.59 to 2.74", "species Cl": [2.48]}, "height_over_the_clean_face's_outermost_heavy_atom_ang": -1.2, "binding_energy_eV": {"r²SCAN": 279.63, "RPBE": 279.67, "PBEsol": 279.69}, "shifts": [{"from": "the substrate's own line", "eV": {"r²SCAN": -0.36, "RPBE": -0.33, "PBEsol": -0.3}, "initial-state_part_in_r²SCAN_eV": -0.3, "final-state_part_in_r²SCAN_eV": -0.06}], "in_r²SCAN": {"bader_charge_without_and_with_the_hole_e": [0.12, -0.18], "correction_for_the_hole's_images_already_included_eV": 0.0}}, {"line": "Ru 3d5/2", "atom": "Ru9", "which_is": "surface Ru bonded to 9 Ru, and to O of the species", "atoms_like_it_with_itself": 1, "bond_lengths_ang": {"Ru": "2.61 to 2.74", "species O": [2.2]}, "height_over_the_clean_face's_outermost_heavy_atom_ang": -1.1, "binding_energy_eV": {"r²SCAN": 279.65, "RPBE": 279.68, "PBEsol": 279.71}, "shifts": [{"from": "the substrate's own line", "eV": {"r²SCAN": -0.34, "RPBE": -0.32, "PBEsol": -0.28}, "initial-state_part_in_r²SCAN_eV": -0.27, "final-state_part_in_r²SCAN_eV": -0.07}], "in_r²SCAN": {"bader_charge_without_and_with_the_hole_e": [0.17, -0.12], "correction_for_the_hole's_images_already_included_eV": 0.0}}], "agreement_of_the_functionals": {"shifts_whose_sign_they_agree_on": 8, "shifts_whose_sign_they_disagree_on": 0, "their_mean_span": "0.17 eV, or 9% of the shifts' mean size"}, "clean_face's_top_atoms'_binding_energies_in_r²SCAN_eV": ["O bonded to 3 Ru, 0.0 Å deep: 530.12", "Ru bonded to O and 9 Ru, 1.1 Å deep: 280.10", "Ru bonded to 9 Ru, 1.2 Å deep: 279.49", "Ru bonded to 12 Ru, 3.2 Å deep: 280.20"], "structure": {"about": "In Å, with z along the outward normal. The atoms with lines are numbered, and the rest of the species and the slab's nearest atoms follow.", "cell_ang": [[10.788, 0.0, 0.0], [-5.394, 9.343, 0.0], [0.0, 0.0, 22.0]], "atoms": ["W1 0.00 0.00 0.00", "Cl2 -2.36 -0.93 -0.54", "O3 0.66 -1.53 -0.52", "Cl4 -1.38 2.21 -0.24", "Cl5 1.80 0.91 1.12", "Ru6 -3.07 0.19 -2.63", "O7 0.95 1.00 -1.48", "Ru8 -1.73 2.56 -2.66", "Ru9 0.93 -2.06 -2.64", "Cl -0.94 -0.34 2.07", "O -4.52 1.06 -1.52", "Ru -0.45 0.22 -2.71", "Ru 2.40 0.19 -2.68", "Ru 0.95 2.69 -2.67", "Ru -1.79 -2.05 -2.64", "Ru -3.09 -1.31 -4.73", "Ru -0.39 3.37 -4.73", "Ru -1.77 1.01 -4.74", "Ru -3.12 3.37 -4.71", "Ru 0.95 -3.66 -4.70", "Ru -0.43 -1.32 -4.74", "Ru 2.31 -1.32 -4.73", "Ru -4.45 1.02 -4.76", "Ru -0.33 4.87 -2.64", "Ru -4.48 -2.11 -2.73", "Ru 3.64 -2.01 -2.64", "Ru -3.18 4.87 -2.63", "Ru -4.46 2.68 -2.64", "Ru -0.32 -4.49 -2.64", "Ru -5.89 0.20 -2.64", "O -1.75 -3.74 -1.53", "Ru 0.94 1.02 -4.79", "Ru 3.63 2.57 -2.73", "O -1.74 5.70 -1.51"]}, "run_times": ["the ground state of a slab in VASP, in PBEsol and then RPBE and then r²SCAN (74 atoms): 1,389 s on 16 vCPUs (AMD EPYC).", "a core hole of a slab in VASP, in PBEsol and then RPBE and then r²SCAN, 9 runs (74 atoms): 1,564 to 3,023 s each on 16 vCPUs (AMD EPYC, Intel Xeon)."]}